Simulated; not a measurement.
{"formula": "Ba3CaSn2O9", "space_group": "P-3m1", "property": "Mössbauer parameters", "of": {"nucleus": "119Sn"}, "method": {"name": "r²SCAN", "program": "dft", "known_error": "In our tests its isomer shifts missed 27 measured ones by 0.12 mm/s on average, and its splittings were typically a quarter off, and too large for tin(II)."}, "notes": ["The parameters are for atoms at rest. Velocities are for the γ ray of 23.87 keV. The splitting has the sign of eQVzz, for the excited level's tabulated quadrupole moment Q of −132 mb (Stone, IAEA, INDC(NDS)-0833, 2021).", "The hyperfine field rests on the calculated magnetic order, leaves out its orbital and dipolar parts, and isn't given as a value. At Sb in Pd₂MnSb it was 15% too large (Phys. Rev. C 13, OSTI 7362589).", "The isomer shift is against CaSnO₃ or SnO₂, from the density at the nucleus by a straight line that is fitted to the measured shifts of 27 sites. How well it ranks similar crystals hasn't been tested.", "Spin–orbit coupling is left out, which can move the gradients at and beside Sn. In our tests it moved some heavy elements' by next to nothing, and Bi's in Bi₂Se₃ by over half.", "The gradients are those of the magnetic state, whose order, uneven filling of the orbitals or slight distortion can give a site a gradient or an asymmetry that the structure's symmetry forbids.", "The remaining notes are on the crystal's structure and ground state.", "r²SCAN can give a metal moments that are too large, or that the real one lacks, and can choose the wrong order."], "caution": "The crystal's structure or ground state is in some doubt; see the notes after the results.", "values": {"sites": {"Sn": {"isomer_shift_mm_per_s": 0.08, "quadrupole_splitting_mm_per_s": -0.01, "Vzz_1e21_V_per_m2": 0.061, "asymmetry": 0, "Vzz_axis": "along c", "contact_hyperfine_field_T": null}}}, "structure": {"cell": {"a": 5.927, "c": 7.493}, "sites": [["Ba", "1a", 0, 0, 0], ["Ba", "2d", "1/3", "2/3", 0.3359], ["Ca", "1b", 0, 0, 0.5], ["Sn", "2d", "1/3", "2/3", 0.8449], ["O", "3e", 0.5, 0, 0], ["O", "6i", 0.1749, 0.8251, 0.6812]], "relaxed_in": "r²SCAN", "starting_structure": "a calculated one from the Alexandria database"}, "ground_state": {"method": "r²SCAN", "program": "dft", "energy_above_hull_meV_per_atom": 115, "magnetic_order": "ferromagnetic", "kind_of_order_is_decided_in_this_method": false}, "notes_on_the_results": {"notes": ["At Sn the calculation gives a contact hyperfine field of −17.2 T, counted as positive along the crystal's net spin moment.", "By Löwdin's projections, Sn's valence shell holds 0.76 s and 1.52 p electrons, of which the p orbital along the axis of Vzz holds 0.50 electrons, and the two across it 0.51 each on average. These counts move charge from anions to cations, so they compare only between sites with like neighbours, and to about 0.03 electron. In our tests an imbalance of under 0.2 electron followed the gradient poorly. In a few test crystals an s electron was worth about +3.6 mm/s of shift, and a p electron −0.4.", "The remaining notes are on the crystal's structure and ground state.", "The magnetic order is undecided, since the lowest states are too close to rank with confidence.", "The ground state's Fermi level lies about 0.3 eV below a gap of about 3.3 eV, with 2 holes between them for every 15 atoms. The crystal's carriers and moments are those of holes in its anions' p bands. A functional without exact exchange spreads such holes too far, and so can a hybrid on the same symmetric structure. A real crystal would probably trap them, on single anions or in bonds between two, and not be a magnetic metal."]}, "run_times": {"this_property": ["r²SCAN single point with electric field gradients, 2 runs (15 atoms, spin-polarised): 27 s (525 k-points) and 41 s (972 k-points) on 16 vCPUs (AMD EPYC).", "r²SCAN single point (15 atoms, 486 k-points, spin-polarised): 28 s on 16 vCPUs (AMD EPYC).", "Together these used 26 vCPU-minutes."]}}